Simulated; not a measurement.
{"reaction": "[Zn(H₂O)₆]²⁺ + C₃H₃N₂⁻ ⇌ [Zn(C₃H₄N₂)(OH)(H₂O)₃]⁺ + 2 H₂O", "what": "Binding of C₃H₃N₂⁻, to give Zn(II) with 1 × pyrazole, at a net charge of +1", "ligand": {"name": "pyrazole", "as_a_neutral_molecule": "C₃H₄N₂", "SMILES_without_its_movable_protons,_and_with_its_donors_numbered": "c1cc[n-:1][n:2]1"}, "about": "An equilibrium in water at 25 °C and infinite dilution, of the sort that decides what wet etches, cleans and polishes dissolve and keep in solution. A complex here has one central atom, and is given in its lowest form found, with whatever number of bound waters that has. Ions and ligands are crossed to fill series, so many of these species would really precipitate, polymerise or react further, or form too slowly to be seen, and none of that is considered.", "series": ["Binding of C₃H₃N₂⁻, to give M(II) with 1 × pyrazole, at a net charge of +1", "Binding of L, with a charge of −1, to give Zn(II) with 1 × L, at a net charge of +1", "Binding of C₃H₃N₂⁻, to give Zn(II) with n × pyrazole, at a net charge of +2 − n"], "method": {"solvent": "There are two models of the water, both inside a continuum. The fuller one gives each solute 12 explicit outer waters, beyond any that are bound to its centre. The other has no outer waters. The continuum has no hydrogen bonds, and hydrates small or highly charged ions too weakly, so without outer waters a reaction that neutralises charge is often too favourable by many powers of ten.", "structures": "The learned potential OrbMol-v2, with a cheap continuum and corrections from DFT, searched the number of bound waters, the donors, the protons' places, the shape and the conformation. The lowest forms were then relaxed in B3LYP-D4 by PySCF, in C-PCM water with SMD's radii, with def2-SVP on H to F, def2-TZVP on heavier atoms (less the main groups' f functions), and diffuse functions on N, chalcogens and halogens. They were ranked by their free energy in ωB97M-V, the main method, less 8 kJ/mol for each bound water, which is our estimate of its gain from outer waters. The lowest was given outer waters, as were any close second and any likely form with one or two more bound waters, which may last only among outer ones. The lowest of those was then taken, by that method and the potential's vibrations, or by DFT's own where those were in doubt. It's used in every method. The model with no outer waters uses the form from which that cluster was begun, which needn't be its own lowest. Except under its clusters, a species is described below as it is with no outer waters.", "outer_waters": "The learned potential searched about 250 arrangements of the outer waters on that form, and B3LYP-D4 relaxed the whole of the likeliest cluster in which the solute keeps its protons and ligands. Its vibrations are from one-sided differences of DFT's forces, less the potential's estimate of their anharmonic error. A solute X has the chemical potential of X(H₂O)₁₂, less that of (H₂O)₁₂ at a twelfth of the liquid's concentration. One minimum so stands for the liquid's many arrangements. Bound waters may come off as it relaxes, which leaves more than 12 outer ones, and those further ones are subtracted at water's own chemical potential. The solute's conformation isn't searched again among the waters, so it may keep an inner hydrogen bond that they would really open. A free ligand, or an ion with only water's ligands, usually has the mean of two or three independent searches. Any CCSD(T) value with outer waters is ωB97M-V's, plus what CCSD(T) changes in the reaction without them, in which each proton is for this counted as H₃O⁺ less H₂O. There is none if a species has another form among the waters.", "free_energies": "All methods share the terms for nuclear motion: a rigid rotor with B3LYP-D4's unscaled harmonic vibrations, from differences of its forces, with Grimme's free-rotor entropy for modes under about 100 cm⁻¹. Small imaginary wavenumbers, which waters' nearly free turns often give, count as real. The terms include the spin's multiplicity and the symmetry number, which for a complex and its clusters is that of its donors on the nearest ideal polyhedron, halved if it's chiral and its ligand isn't. A linear complex has the whole molecule's, if that is larger. Other forms, conformers and orbital degeneracy aren't counted. Solutes are at 1 mol/L, and water is the pure liquid.", "energies": "Final energies are single points by PySCF, in the def2-TZVPD basis with density fitting, in SMD's continuum of water at 25 °C, with SMD18's radii for Br and I and at least 2 Å for each metal. Elements past Kr have def2's scalar-relativistic core potentials, and there is no other relativity, no spin–orbit coupling and no counterpoise correction. The second continuum is C-PCM, with 1.2 times the van der Waals radii (1.32 Å for H, and at least 2.4 Å for metals) and no surface tensions. The values in a vacuum are on the same structures. There most ions with two or more negative charges don't bind their last electrons, which only the basis holds in. CCSD(T) is a composite estimate of its basis limit in a vacuum, with ωB97M-V's solvation energy added: Hartree–Fock in quadruple zeta, MP2's correlation extrapolated from triple and quadruple zeta (both by PySCF), and Psi4's DLPNO-CCSD(T) less its local MP2 in triple zeta, with its normal cut-offs, but for a tight one on pairs and looser ones on triples. The bases are jun-cc-pV(n+d)Z for H, B to F and Al to Cl, cc-pwCVnZ for the d block, and aug-cc-pwCVnZ less its highest diffuse shell for the heavier p block, with core potentials from Cu on. The d block's outer cores and the heavier p block's d shells are correlated, and other cores are frozen. On 14 small reactions of ours, the local approximation was 0.014 eV (0.6% of their mean size) from canonical CCSD(T) on average, and at most 0.04 eV (3%), and bound every complex a little too weakly.", "water": "With outer waters, a water molecule's chemical potential is the step from (H₂O)₁₂ to (H₂O)₁₃, by the means of about 16 searches of each. Without them, it's that of one molecule in the continuum, at 55.34 mol/L.", "properties": "Charges, spins and Wiberg's bond orders are of ωB97M-V's orbitals in SMD, in intrinsic atomic orbitals that are built on the free atoms' Hartree–Fock orbitals. The frontier levels are that calculation's too, where the lowest empty one is often a diffuse state, and the dipole is about the centre of mass.", "tests": "Of 464 species that were searched again with twice the starts, 13 came out over 14 kJ/mol lower with outer waters, which is 2.5 powers of ten in a constant, and 13 as much higher. The largest fall was 25 kJ/mol. Of 925 searches of outer waters on ions that had several, 1 ended over 25 kJ/mol above their middle one, or the lower of two. Such a stray is left out, but wouldn't be noticed in a complex with a ligand, which nearly always has only one. In 189 reactions with no outer waters, ωB97M-V/def2-QZVPPD was 2.9 kJ/mol from the main method on average (4.2% of their free energies' mean size). In 189 reactions with no outer waters, ωB97M-V by Psi4 was 0.9 kJ/mol from the main method on average (1.3% of their free energies' mean size).", "runs": "The runs below include those on rival forms, whose warnings needn't apply to the forms that are used."}, "results": [{"model": "with 12 outer waters", "equation": "[Zn(H₂O)₆]²⁺ + C₃H₃N₂⁻ ⇌ [Zn(C₃H₄N₂)(OH)(H₂O)₃]⁺ + 2 H₂O", "known_error": "Against 553 binding constants that were measured, or follow from measured constants, ωB97M-V's values with 12 outer waters were 2.5 powers of ten off on average (50% of their mean size), with a mean error of +1.8. The other methods' average misses were: PBE0-D3(BJ) 3.3, r²SCAN-D4 2.9, CCSD(T) 2.5 (on 131). Between like-charged cases that differ only in the ion or the ligand, the 2741 changes were off by 67% of their measured mean size, and 92% of the 1754 of a power of ten or more had the right sign. Within one oxidation state, the 2708 changes were off by 67% of their measured mean size, and 92% of the 1736 of a power of ten or more had the right sign. The check of ωB97M-V, whose marks were 2 powers of ten, 50% and 85%, was missed. For the 270 with a ligand that we class, like this one, as binding by one donor, the mean error was +0.3, with a standard deviation of 1.9. For the 137 with this case's charges, the mean error was +1.3, with a standard deviation of 2.0. For the 45 with this ion, the mean error was +2.7, with a standard deviation of 2.1. Too few have this ligand to give an error for those.", "scatter": "Independent searches of one solute's outer waters scatter by about 6 kJ/mol, which here is a standard deviation of about 1.3 in the value.", "log₁₀ K of binding": {"ωB97M-V": 8.8, "PBE0-D3(BJ)": 10.2, "r²SCAN-D4": 8.8, "CCSD(T)": 9.9}, "agreement": "The 4 methods agree in sign, and span 1.4, or 16% of ωB97M-V's value. They share the structures and the model of the water, whose errors aren't in that spread."}, {"model": "with no outer waters", "equation": "[Zn(H₂O)₆]²⁺ + C₃H₃N₂⁻ ⇌ [Zn(C₃H₄N₂)(OH)(H₂O)₃]⁺ + 2 H₂O", "known_error": "Against 553 binding constants that were measured, or follow from measured constants, ωB97M-V's values with no outer waters were 9.3 powers of ten off on average (185% of their mean size), with a mean error of +9.3. The other methods' average misses were: PBE0-D3(BJ) 10.0, r²SCAN-D4 10.1, LC-ωPBE-D3(BJ) 10.4, CCSD(T) 9.1 (on 188). Between like-charged cases that differ only in the ion or the ligand, the 2741 changes were off by 121% of their measured mean size, and 93% of the 1754 of a power of ten or more had the right sign. Within one oxidation state, the 2708 changes were off by 120% of their measured mean size, and 93% of the 1736 of a power of ten or more had the right sign. The check of ωB97M-V, whose marks were 2 powers of ten, 50% and 85%, was missed. For the 270 with a ligand that we class, like this one, as binding by one donor, the mean error was +6.9, with a standard deviation of 5.1. For the 137 with this case's charges, the mean error was +7.7, with a standard deviation of 4.2. For the 45 with this ion, the mean error was +8.0, with a standard deviation of 5.3. Too few have this ligand to give an error for those.", "log₁₀ K of binding": {"ωB97M-V": 13.4, "PBE0-D3(BJ)": 14.8, "r²SCAN-D4": 13.4, "LC-ωPBE-D3(BJ)": 16.6, "CCSD(T)": 14.4}, "agreement": "The 5 methods agree in sign, and span 3.2, or 24% of ωB97M-V's value. They share the structures and the model of the water, whose errors aren't in that spread.", "in_another_continuum": {"ωB97M-V in C-PCM": 14.6}}], "free_energy's_parts_kJ_per_mol": {"ωB97M-V energy in a vacuum": -853.3, "ωB97M-V SMD solvation": 786.6, "B3LYP-D4 nuclear motion, with spin and symmetry": -9.8, "total with no outer waters": -76.4, "ωB97M-V change to the model with outer waters": 26.0, "total with 12 outer waters": -50.3}, "species": [{"species": "[Zn(H₂O)₆]²⁺", "spin": "singlet", "coordination_number": 6, "shape": "octahedral", "bonds_to_the_centre": [{"donor": "H₂O", "B3LYP-D4_lengths_Å": [2.12, 2.12, 2.121, 2.125, 2.128, 2.128], "ωB97M-V_bond_orders": [0.11, 0.11, 0.11, 0.11, 0.11, 0.11]}], "ωB97M-V_charges_e": {"Zn": 1.58, "H₂O, on average": 0.07}, "most_positive_proton": {"on": "O", "ωB97M-V_charge_e": 0.436, "B3LYP-D4_bond_length_Å": 0.971}, "ωB97M-V_levels_eV": {"highest filled": -12.048, "lowest empty": 0.319}, "ωB97M-V_dipole_D": 6.14, "ωB97M-V_SMD_solvation_energy_kJ_per_mol": -912.2, "CCSD_T1_diagnostic": 0.0096, "B3LYP-D4_zero_point_energy_kJ_per_mol": 382.4, "B3LYP-D4_symmetric_stretch_of_the_bonds_to_the_centre_cm⁻¹": 347, "symmetry_number": 24, "searched": {"relaxations by the learned potential": 264, "constitutions ranked by DFT": 9, "forms that DFT began to relax": 6}, "other_forms": [{"form": "[Zn(H₂O)₅]²⁺", "spin": "singlet", "shape": "trigonal bipyramidal", "donors": {"H₂O": 5}, "free_energy_above_it_with_no_outer_waters_kJ_per_mol": {"ωB97M-V": 15.4, "PBE0-D3(BJ)": 12.4, "r²SCAN-D4": 18.5, "LC-ωPBE-D3(BJ)": 10.0}}], "its_clusters_with_outer_waters": [{"hydrogen_bonds_given_to_the_outer_waters": 12, "hydrogen_bonds_taken_from_them": 5, "ωB97M-V_charge_on_them_e": 0.56, "B3LYP-D4_bonds_to_the_centre_Å": {"H₂O": [2.102, 2.126, 2.15, 2.161, 2.169, 2.171]}, "ωB97M-V_chemical_potential_less_that_with_no_outer_waters_kJ_per_mol": -14.2}, {"hydrogen_bonds_given_to_the_outer_waters": 12, "hydrogen_bonds_taken_from_them": 5, "ωB97M-V_charge_on_them_e": 0.54, "B3LYP-D4_bonds_to_the_centre_Å": {"H₂O": [2.125, 2.137, 2.139, 2.141, 2.162, 2.184]}, "ωB97M-V_chemical_potential_less_that_with_no_outer_waters_kJ_per_mol": -15.3}, {"hydrogen_bonds_given_to_the_outer_waters": 11, "hydrogen_bonds_taken_from_them": 4, "ωB97M-V_charge_on_them_e": 0.56, "B3LYP-D4_bonds_to_the_centre_Å": {"H₂O": [2.119, 2.123, 2.126, 2.138, 2.162, 2.198]}, "ωB97M-V_chemical_potential_less_that_with_no_outer_waters_kJ_per_mol": -17.9}]}, {"species": "C₃H₃N₂⁻", "spin": "singlet", "ωB97M-V_most_negative_donor's_charge_e": -0.42, "ωB97M-V_levels_eV": {"highest filled": -8.296, "lowest empty": 1.529}, "ωB97M-V_dipole_D": 5.04, "ωB97M-V_SMD_solvation_energy_kJ_per_mol": -266.8, "CCSD_T1_diagnostic": 0.0121, "B3LYP-D4_zero_point_energy_kJ_per_mol": 150.2, "symmetry_number": 2, "searched": {"relaxations by the learned potential": 132, "constitutions ranked by DFT": 1, "forms that DFT began to relax": 1}, "its_clusters_with_outer_waters": [{"hydrogen_bonds_given_to_the_outer_waters": 0, "hydrogen_bonds_taken_from_them": 4, "ωB97M-V_charge_on_them_e": -0.35, "ωB97M-V_chemical_potential_less_that_with_no_outer_waters_kJ_per_mol": -16.6}, {"hydrogen_bonds_given_to_the_outer_waters": 0, "hydrogen_bonds_taken_from_them": 4, "ωB97M-V_charge_on_them_e": -0.35, "ωB97M-V_chemical_potential_less_that_with_no_outer_waters_kJ_per_mol": -19.3}, {"hydrogen_bonds_given_to_the_outer_waters": 0, "hydrogen_bonds_taken_from_them": 4, "ωB97M-V_charge_on_them_e": -0.35, "ωB97M-V_chemical_potential_less_that_with_no_outer_waters_kJ_per_mol": -20.1}]}, {"species": "[Zn(C₃H₄N₂)(OH)(H₂O)₃]⁺", "spin": "singlet", "coordination_number": 5, "shape": "trigonal bipyramidal", "opposite_each_other": ["H₂O and H₂O"], "bonds_to_the_centre": [{"donor": "ring N of C₃H₄N₂", "B3LYP-D4_lengths_Å": [2.027], "ωB97M-V_bond_orders": [0.19]}, {"donor": "OH", "B3LYP-D4_lengths_Å": [1.907], "ωB97M-V_bond_orders": [0.26]}, {"donor": "H₂O", "B3LYP-D4_lengths_Å": [2.114, 2.201, 2.292], "ωB97M-V_bond_orders": [0.11, 0.08, 0.07]}], "ωB97M-V_charges_e": {"Zn": 1.54, "C₃H₄N₂": 0.1, "OH": -0.83, "H₂O, on average": 0.06}, "the_ligands'_movable_protons_are_on": {"ring N": 1}, "most_positive_proton": {"on": "O", "ωB97M-V_charge_e": 0.438, "B3LYP-D4_bond_length_Å": 0.972}, "ωB97M-V_levels_eV": {"highest filled": -9.911, "lowest empty": 0.481}, "ωB97M-V_dipole_D": 9.0, "ωB97M-V_SMD_solvation_energy_kJ_per_mol": -330.8, "CCSD_T1_diagnostic": 0.0125, "B3LYP-D4_zero_point_energy_kJ_per_mol": 414.9, "symmetry_number": 1, "searched": {"relaxations by the learned potential": 528, "constitutions ranked by DFT": 43, "forms that DFT began to relax": 15}, "other_forms": [{"form": "[Zn(C₃H₃N₂)(H₂O)₅]⁺", "spin": "singlet", "shape": "octahedral", "donors": {"ring N of C₃H₃N₂": 1, "H₂O": 5}, "free_energy_above_it_with_no_outer_waters_kJ_per_mol": {"ωB97M-V": 8.4, "PBE0-D3(BJ)": 9.3, "r²SCAN-D4": 3.9, "LC-ωPBE-D3(BJ)": 17.5}}, {"form": "[Zn(C₃H₄N₂)(OH)(H₂O)₂]⁺", "spin": "singlet", "shape": "tetrahedral", "donors": {"ring N of C₃H₄N₂": 1, "OH": 1, "H₂O": 2}, "the_ligands'_movable_protons_are_on": {"ring N": 1}, "free_energy_above_it_with_no_outer_waters_kJ_per_mol": {"ωB97M-V": 0.4, "PBE0-D3(BJ)": -3.1, "r²SCAN-D4": 3.0, "LC-ωPBE-D3(BJ)": -6.4}}], "B3LYP-D4_harmonic_wavenumbers_cm⁻¹": "68i 36 40 68 90 97 105 129 136 143 154 176 180 186 209 243 254 311 364 383 448 453 503 512 570 614 654 707 714 784 896 924 938 959 1053 1070 1139 1206 1287 1396 1443 1522 1561 1576 1577 1588 3264 3272 3282 3528 3741 3756 3757 3813 3821 3833 3835", "B3LYP-D4_atoms_Å": "Zn 0.000 0.000 0.000; C -0.970 2.995 2.718; C -0.774 2.001 3.673; C -0.422 0.858 2.937; N -0.407 1.139 1.626; N -0.741 2.438 1.515; H -1.251 4.042 2.807; H -0.871 2.094 4.752; H -0.181 -0.144 3.284; O 1.564 -0.552 -0.941; O 0.054 -1.827 1.227; O -1.879 -0.561 -0.789; O -0.333 1.912 -1.219; H 0.293 -2.609 0.704; H 0.469 2.224 -1.669; H -1.866 -1.408 -1.264; H 1.779 0.080 -1.641; H -0.990 1.793 -1.923; H -0.774 -2.063 1.673; H -2.568 -0.662 -0.110; H -0.784 2.854 0.583", "forms_compared_with_outer_waters": {"about": "Each is from its own search, and as DFT left it. Their free energies are by ωB97M-V and the learned potential's vibrations, and are unsure by about 10 kJ/mol. ", "forms": [{"form": "[Zn(C₃H₄N₂)(OH)(H₂O)₃]⁺", "spin": "singlet", "shape": "trigonal bipyramidal", "donors": {"ring N of C₃H₄N₂": 1, "OH": 1, "H₂O": 3}, "the_ligands'_movable_protons_are_on": {"ring N": 1}, "free_energy_kJ_per_mol": 0}, {"form": "[Zn(C₃H₃N₂)(H₂O)₅]⁺", "spin": "singlet", "shape": "octahedral", "donors": {"ring N of C₃H₃N₂": 1, "H₂O": 5}, "free_energy_kJ_per_mol": 15}]}, "its_clusters_with_outer_waters": [{"hydrogen_bonds_given_to_the_outer_waters": 7, "hydrogen_bonds_taken_from_them": 3, "ωB97M-V_charge_on_them_e": 0.13, "B3LYP-D4_bonds_to_the_centre_Å": {"ring N of C₃H₄N₂": [2.031], "OH": [1.951], "H₂O": [2.053, 2.123, 2.316]}, "ωB97M-V_chemical_potential_less_that_with_no_outer_waters_kJ_per_mol": -26.5}], "the_first_cluster's_B3LYP-D4_atoms_Å": "Zn 0.000 0.000 0.000; C -0.265 2.954 2.914; C 0.071 1.931 3.796; C 0.219 0.791 2.986; N -0.012 1.104 1.705; N -0.303 2.416 1.681; H -0.477 4.010 3.073; H 0.191 2.002 4.874; H 0.477 -0.229 3.262; O 1.520 -0.275 -1.192; O 0.419 -1.818 1.013; O -1.873 -0.613 -0.575; O -0.510 1.982 -1.084; H 0.510 -2.544 0.347; H 0.250 2.187 -1.682; H -2.089 -0.306 -1.489; H 1.596 0.507 -1.758; H -1.232 1.754 -1.706; H -0.281 -2.150 1.638; H -2.053 -1.587 -0.525; H -0.516 2.846 0.777; O 3.974 -0.348 -0.356; H 3.009 -0.383 -0.669; H 4.427 -1.054 -0.842; O 4.108 1.887 -2.121; H 4.785 1.705 -2.790; H 4.152 1.123 -1.500; O -2.117 0.660 -2.954; H -1.369 0.464 -3.572; H -2.903 0.797 -3.502; O 2.909 -4.335 2.072; H 3.022 -3.352 2.011; H 3.123 -4.666 1.186; O 0.357 -3.737 -0.938; H 0.844 -4.574 -0.926; H 0.633 -3.259 -1.763; O -2.239 -3.283 -0.262; H -1.368 -3.612 -0.591; H -2.919 -3.760 -0.761; O 2.988 -1.594 2.003; H 2.044 -1.590 1.722; H 3.455 -1.173 1.248; O 1.077 -2.079 -2.973; H 1.929 -2.354 -3.345; H 1.301 -1.385 -2.255; O 1.481 2.258 -2.970; H 2.438 2.113 -2.784; H 1.195 1.561 -3.597; O 0.174 0.147 -4.371; H 0.146 0.027 -5.333; H 0.491 -0.714 -4.002; O -1.481 -3.054 2.454; H -1.935 -3.266 1.612; H -0.884 -3.824 2.622; O 0.350 -5.085 2.790; H 1.264 -4.798 2.542; H 0.433 -5.444 3.686"}], "run_times": ["a search by a learned potential (OrbMol-v2, with a cheap continuum), with single points by B3LYP-D4 in C-PCM water in PySCF, 4 runs (3 to 24 atoms): 18 to 691 s each on 8 vCPUs (AMD EPYC).", "relaxation of the likeliest forms by B3LYP-D4 in C-PCM water, in PySCF, 3 runs (19 to 24 atoms): 412 to 784 s each on 8 vCPUs (AMD EPYC, Intel Xeon).", "a search by a learned potential (OrbMol-v2, with a cheap continuum), with single points and forces by B3LYP-D4 in C-PCM water in PySCF, 3 runs (19 to 24 atoms): 164 to 770 s each on 8 vCPUs (AMD EPYC).", "relaxation of the likeliest forms by B3LYP-D4 in C-PCM water, in PySCF, 2 runs (3 to 8 atoms): 17 to 24 s each on 4 vCPUs (AMD EPYC).", "vibrations by B3LYP-D4 in C-PCM water, in PySCF, 2 runs (3 to 8 atoms): 5 to 60 s each on 4 vCPUs (AMD EPYC).", "def2-TZVPD single points in PySCF, in four functionals in SMD water, and in ωB97M-V also in C-PCM and a vacuum, 13 runs (3 to 24 atoms): 11 to 754 s each on 4 vCPUs (AMD EPYC, Intel Xeon).", "vibrations by B3LYP-D4 in C-PCM water, in PySCF, 5 runs (16 to 24 atoms): 155 to 696 s each on 16 vCPUs (AMD EPYC, Intel Xeon).", "a search of outer waters by a learned potential (OrbMol-v2, with a cheap continuum), 8 runs (44 to 60 atoms): 581 to 1,125 s each on 32 vCPUs (AMD EPYC, Intel Xeon).", "relaxation with outer waters by B3LYP-D4 in C-PCM water, in PySCF, 8 runs (44 to 60 atoms): 412 to 1,554 s each on 16 vCPUs (AMD EPYC, Intel Xeon).", "vibrations with outer waters by B3LYP-D4 in C-PCM water, in PySCF, 12 runs (44 to 57 atoms): 1,230 to 2,474 s each on 32 vCPUs (AMD EPYC, Intel Xeon).", "def2-TZVPD single points in PySCF, in three functionals in SMD water, 6 runs (44 to 55 atoms): 518 to 1,275 s each on 16 vCPUs (AMD EPYC, Intel Xeon).", "def2-TZVPD single points in PySCF, in three functionals in SMD water, 2 runs (57 to 60 atoms): 751 to 1,011 s each on 32 vCPUs (AMD EPYC)."]}